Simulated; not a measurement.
{"title": "First ligand exchange, on α-cristobalite SiO₂(101) with 4.9 single silanols per nm²: Ir(EtCp)(cod) binds at O–H and loses EtCp as EtCpH", "sort": "first ligand exchange", "process": "Steps of this sort occur in a precursor's half-cycle of atomic layer deposition. These molecules and this surface are one of many combinations that were calculated for comparison, and need not be a working process.", "equation": "O–H* + Ir(EtCp)(cod) → O–Ir(cod)* + EtCpH", "notation": "A star marks what is bound to the surface. EtCp is ethylcyclopentadienyl and cod is 1,5-cyclooctadiene.", "surface": "α-cristobalite SiO₂(101) with 4.9 single silanols per nm²", "molecules": ["Ir(EtCp)(cod), (1,5-cyclooctadiene)(ethylcyclopentadienyl)iridium", "EtCpH, 1-ethylcyclopentadiene"], "method": {"slab": "The slab was cut from the bulk crystal, with two sheets of tetrahedra. Its lowest layers are held at the bulk's places, and their cut bonds are capped with H. Its top was annealed with the learned potential PET-MAD-S 1.6, and r²SCAN+rVV10 then chose among several forms. The cell has r²SCAN+rVV10's own lattice constants. For this record DFT relaxed all but the 40 held atoms of the slab's 112 (Si₃₂H₁₆O₆₄), in a periodic cell of 12.86 by 12.86 Å at 99° (1.63 nm²) that is 27.5 Å high.", "dft": "Plane-wave PAW DFT in our DFT code, with a cutoff of 570 eV (around which the plane waves fade out), the Γ point alone, Gaussian smearing of 0.01 eV and a dipole correction. Each gas is one molecule in a box, at the same cutoff. Structures were converged on r²SCAN+rVV10's own forces, to 0.03 eV/Å unless a doubt says otherwise, by our optimiser, in which a learned potential only chooses the next point. Each energy is then a single point with a search for lower electronic states, magnetic ones included. The values in HSE06-D3(BJ), rev-vdW-DF2, RPBE and ωB97M-V are such single points on r²SCAN+rVV10's structures, and not those methods' own minima or saddles. RPBE has no dispersion term, so can put a state that dispersion binds, as it does a large adsorbed molecule, far too high.", "search": "Paths were searched with the potential PET-MAD (PET-MAD-S 1.6, learned from r²SCAN without spin), with D3(BJ) added. From 16 choices of reacting atoms it relaxed 259 poses with the bonds half made, tried to climb from 34 of them to saddles, and drove the bonds from 20 other starts, and found 48 paths, repeats included. The choices were of these sorts: at an OH bonded to one Si, with that group's own hydrogen; at an OH bonded to one Si, with the proton of a neighbour, an OH bonded to one Si; at an OH bonded to one Si, with that group's own hydrogen, from a start that also touches an OH bonded to one Si. A second learned potential made 192 further searches for saddles and relaxed 200 poses of the adsorbed gas. The path that is given began as the second potential's proposal. 7 of the lowest paths were then tried in DFT. Each saddle has a negative curvature in DFT, and was followed down on both sides. A lower path, or another reaction altogether, may exist. Any barrier between the gas and the path's start wasn't searched for in DFT.", "zero_point_terms": "They are harmonic, from the vibrations of 19 atoms at and around the reacting bonds, with all the others held. Each is for r²SCAN+rVV10's own states, and needn't suit a method whose value is between others. None is given for a value whose free molecule isn't wholly among those atoms.", "warnings": "The optimiser's points go through the program's interface for dynamics, which can warn of a trajectory's energy whenever the search jumps to an unrelated structure. A real change of electronic state at a given structure shows against its single point, and is then listed as a doubt."}, "known_errors": ["This sort of step missed our check against measurements. Against 4 measured apparent activation energies, of silanes with silica's OH and of water with Al–CH₃, with zero-point terms added, r²SCAN+rVV10 was off by 0.27 eV on average (31% of their mean size), and too low in 2. On the same structures the error was 0.26 eV (30%) in HSE06-D3(BJ), 0.28 eV (33%) in rev-vdW-DF2, 0.48 eV (56%) in RPBE. Of 5 differences over 0.3 eV between those cases, r²SCAN+rVV10 had the right sign in 3, and was off by 0.45 eV (55%) on average. One reference was measured in supercritical CO₂, and one is our slope through two measured rates. No barrier of a metal precursor, or on a nitride, was checked. As a rough test of energies, one molecule's ligand exchanges in r²SCAN+rVV10 released this share of a whole cycle's measured heat, which includes the film's condensation: 72% for Al₂O₃.", "In 97 random steps of this kind, searched with one potential, a second search with twice the tries found a path more than 0.1 eV lower, or one with no barrier, in 16, where barriers averaged 0.9 eV. Three slower ones hadn't ended, and neither search can find a mechanism that wasn't among its routes.", "On our structures, mostly of non-metals, VASP's single points repeated 133 of r²SCAN+rVV10's barriers to 0.008 eV on average (1% of their mean size), and 159 reaction energies to 0.012 eV (1%). A finer k-mesh moved such values by under 0.01 eV on average (under 1%), and by 0.17 eV at most.", "Energies are electronic ones, extrapolated to no smearing, with no zero-point, thermal or entropy terms and no spin–orbit coupling. They hold for this slab and coverage, and the slab's size wasn't varied for this case."], "doubts": ["Some of these results are doubtful; see the notes after them."], "reacting_bonds": {"site_and_mechanism": "at an OH bonded to one Si, with that group's own hydrogen, from a start that also touches an OH bonded to one Si (as the search began, since a pair that it drew together doesn't meet on the path)", "bonds_to_form": ["H109–C118", "Ir113–O105"], "bonds_to_break": ["O105–H109"], "pairs_that_the_search_drew_together": ["Ir113–O98"], "bonds_free_to_break_or_stay": ["Ir113–C114", "Ir113–C115", "Ir113–C118", "Ir113–C119", "Ir113–C120"]}, "outcome": "Two saddles were found on the path. The path's largest rise is from the adsorbed complex to the products apart.", "values": [{"quantity": "barrier", "definition": "The energy of saddle 1 less that of the adsorbed complex. It's the path's largest rise from a minimum to a later saddle. The path itself starts 0.17 eV above the latter, and no barrier between those two was calculated. In HSE06-D3(BJ), RPBE and ωB97M-V, another of the path's saddles or minima gives a larger value, which is the one given.", "eV": {"r²SCAN+rVV10": 1.41, "HSE06-D3(BJ)": 1.57, "rev-vdW-DF2": 1.38, "RPBE": 1.66, "ωB97M-V": 1.77}, "agreement": "The slab's 4 methods with dispersion span 0.39 eV, or 28% of r²SCAN+rVV10's value.", "zero_point_term_to_add_eV": {"r²SCAN+rVV10": -0.05}}, {"quantity": "saddle's energy from the gas", "definition": "The energy of saddle 1 less that of the reactants apart. It's negative where the saddle lies below the gas's level. In HSE06-D3(BJ), RPBE and ωB97M-V, another of the path's saddles or minima gives a larger value, which is the one given.", "eV": {"r²SCAN+rVV10": 0.47, "HSE06-D3(BJ)": 0.53, "rev-vdW-DF2": 0.58, "RPBE": 2.04, "ωB97M-V": 0.74}, "agreement": "The slab's 4 methods with dispersion agree on the sign, and span 0.27 eV, or 57% of r²SCAN+rVV10's value. RPBE, without dispersion, has the same sign as r²SCAN+rVV10."}, {"quantity": "reverse barrier", "definition": "The energy of saddle 1 less that of the path's end. It's the largest such rise on the way back from the path's end. In HSE06-D3(BJ), RPBE and ωB97M-V, another of the path's saddles or minima gives a larger value, which is the one given.", "eV": {"r²SCAN+rVV10": 0.54, "HSE06-D3(BJ)": 0.48, "rev-vdW-DF2": 0.55, "RPBE": 0.56, "ωB97M-V": 0.64}, "agreement": "The slab's 4 methods with dispersion span 0.16 eV, or 30% of r²SCAN+rVV10's value.", "zero_point_term_to_add_eV": {"r²SCAN+rVV10": -0.05}}, {"quantity": "largest rise", "definition": "Each method's own largest rise from one state to a later one, between the reactants and the products, among the states that it calculated. In r²SCAN+rVV10 it's from the adsorbed complex to the products apart.", "eV": {"r²SCAN+rVV10": 2.45, "HSE06-D3(BJ)": 2.54, "rev-vdW-DF2": 2.28, "RPBE": 2.04, "ωB97M-V": 2.67}, "agreement": "The slab's 4 methods with dispersion span 0.39 eV, or 16% of r²SCAN+rVV10's value."}, {"quantity": "adsorption energy", "definition": "The energy of the adsorbed complex less that of the reactants apart. It's negative where the gas binds, before it reacts. Only places near the reacting sites were searched.", "eV": {"r²SCAN+rVV10": -0.94, "HSE06-D3(BJ)": -1.04, "rev-vdW-DF2": -0.8, "RPBE": 0.38, "ωB97M-V": -1.02}, "agreement": "The slab's 4 methods with dispersion agree on the sign, and span 0.24 eV, or 26% of r²SCAN+rVV10's value. RPBE, without dispersion, has the opposite sign to r²SCAN+rVV10."}, {"quantity": "reaction energy", "definition": "The energy of the products apart less that of the reactants apart. It's negative where the step releases energy. The surface after was relaxed from this path's end, and may not be in its lowest form.", "eV": {"r²SCAN+rVV10": 1.51, "HSE06-D3(BJ)": 1.5, "rev-vdW-DF2": 1.47, "RPBE": 1.53, "ωB97M-V": 1.65}, "agreement": "The slab's 4 methods with dispersion agree on the sign, and span 0.18 eV, or 12% of r²SCAN+rVV10's value. RPBE, without dispersion, has the same sign as r²SCAN+rVV10."}, {"quantity": "reaction energy to the lowest product found", "definition": "The same equation's energy, to the lowest product of a separate search over sites and conformers, which a learned potential proposed and DFT relaxed. No path to that product was calculated. This case's series take this value. Its route or site, before it relaxed: at an OH bonded to one Si, with the proton of a neighbour, an OH bonded to one Si. In it O98 is bonded to Si74 and Ir113; H102 is bonded to O105; O105 is bonded to H102, Si81 and Ir113; Ir113 is bonded to O98, C136, C137, C132, C133 and O105.", "eV": {"r²SCAN+rVV10": 0.74, "HSE06-D3(BJ)": 0.82, "rev-vdW-DF2": 0.79, "RPBE": 1.08, "ωB97M-V": 0.84}, "agreement": "The slab's 4 methods with dispersion agree on the sign, and span 0.10 eV, or 14% of r²SCAN+rVV10's value. RPBE, without dispersion, has the same sign as r²SCAN+rVV10."}, {"quantity": "reaction energy before anything leaves", "definition": "The energy of the path's end less that of the reactants apart.", "eV": {"r²SCAN+rVV10": -0.07, "HSE06-D3(BJ)": 0.05, "rev-vdW-DF2": 0.04, "RPBE": 1.48, "ωB97M-V": 0.1}, "agreement": "The slab's 4 methods with dispersion disagree on the sign, and span 0.17 eV. RPBE, without dispersion, has the opposite sign to r²SCAN+rVV10."}, {"quantity": "desorption energy of what leaves", "definition": "The energy of the products apart less that of the path's end. It includes the surface's relaxation afterwards, and no barrier to it was searched for.", "eV": {"r²SCAN+rVV10": 1.58, "HSE06-D3(BJ)": 1.45, "rev-vdW-DF2": 1.44, "RPBE": 0.05, "ωB97M-V": 1.54}, "agreement": "The slab's 4 methods with dispersion agree on the sign, and span 0.14 eV, or 9% of r²SCAN+rVV10's value. RPBE, without dispersion, has the same sign as r²SCAN+rVV10."}], "notes": ["No rate is given, since the barrier or the vibrations that were calculated don't support one."], "states": {"about": "All of these are r²SCAN+rVV10's, unless a key names another method. An atom's number is its place in the cell, and a bonded neighbour is any atom within about 1.3 times the sum of the covalent radii, which at a saddle can be a mere contact. Energies count from the surface before the step, with any arriving gas far away. An imaginary wavenumber is from DFT's curvature along a direction that the optimiser's model gave, so its size is a lower limit. Stiff vibrations are the harmonic ones above 1300 cm⁻¹, of the atoms around the reacting bonds alone. A slab's gap and edges are those of the whole thin slab at its k-points, surface states and underside included, so they aren't the material's own. Where a molecule has no bound empty level, its LUMO is a state of its box. The dipole is the whole cell's, and is positive where its positive end is on top.", "in_order": [{"state": "the surface before the step", "is": "a minimum", "lengths_Å": {"O105–H109": 0.96}, "stiff_vibrations_per_cm": [3734, 3803], "bonded_neighbours_Å": {"O98": "H102 0.97, Si74 1.63", "O105": "H109 0.96, Si81 1.63", "H109": "O105 0.96"}, "bader_charges_e": {"O98": -1.46, "O105": -1.45, "H109": 0.62}, "gap_eV": {"r²SCAN+rVV10": 6.72, "HSE06-D3(BJ)": 7.77}, "band_edges_from_the_vacuum_eV": {"r²SCAN+rVV10": {"highest_filled": -8.31, "lowest_empty": -1.59}, "HSE06-D3(BJ)": {"highest_filled": -9.17, "lowest_empty": -1.4}}, "dipole_e_Å": -0.08}, {"state": "the arriving gas", "is": "a molecule of IrC₁₅H₂₁", "lengths_Å": {"Ir113–C114": 2.23, "Ir113–C115": 2.3, "Ir113–C118": 2.28, "Ir113–C119": 2.21, "Ir113–C120": 2.24}, "bonded_neighbours_Å": {"Ir113": "9 C at 2.10 to 2.30", "C114": "H121 1.08, C120 1.43, C115 1.44, Ir113 2.23", "C115": "C118 1.42, C114 1.44, C116 1.50, Ir113 2.30", "C118": "H127 1.08, C115 1.42, C119 1.44, Ir113 2.28", "C119": "H128 1.08, C120 1.43, C118 1.44, Ir113 2.21", "C120": "H129 1.08, C114 1.43, C119 1.43, Ir113 2.24"}, "bader_charges_e": {"Ir113": 0.59, "C114": -0.13, "C115": -0.08, "C118": -0.1, "C119": -0.12, "C120": -0.1}, "homo_lumo_gap_eV": {"r²SCAN+rVV10": 4.36, "HSE06-D3(BJ)": 4.67}}, {"state": "the adsorbed complex", "is": "a minimum off the path, the lowest that was found with the gas whole, which may lie at another site", "energy_eV": -0.94, "lengths_Å": {"Ir113–C114": 2.26, "Ir113–C115": 2.32, "Ir113–C118": 2.26, "Ir113–C119": 2.19, "Ir113–C120": 2.25, "Ir113–H102": 2.75, "H121–O69": 2.35}, "bonded_neighbours_Å": {"O69": "Si64 1.62, Si74 1.62", "H102": "O98 0.98", "Ir113": "9 C at 2.10 to 2.32", "C114": "H121 1.08, C120 1.43, C115 1.43, Ir113 2.26", "C115": "C118 1.42, C114 1.43, C116 1.49, Ir113 2.32", "C118": "H127 1.08, C115 1.42, C119 1.44, Ir113 2.26", "C119": "H128 1.08, C120 1.43, C118 1.44, Ir113 2.19", "C120": "H129 1.08, C114 1.43, C119 1.43, Ir113 2.25", "H121": "C114 1.08"}, "bader_charges_e": {"O69": -1.69, "H102": 0.62, "Ir113": 0.55, "C114": -0.13, "C115": -0.07, "C118": -0.1, "C119": -0.12, "C120": -0.11, "H121": 0.06, "sum over the atoms from the gas": 0.05}, "gap_eV": {"r²SCAN+rVV10": 3.61, "HSE06-D3(BJ)": 4.22}, "dipole_e_Å": 0.16}, {"state": "the path's start", "is": "a minimum", "energy_eV": -0.77, "lengths_Å": {"H109–C118": 3.75, "Ir113–O105": 4.84, "O105–H109": 0.97, "Ir113–O98": 5.62, "Ir113–C114": 2.19, "Ir113–C115": 2.26, "Ir113–C118": 2.27, "Ir113–C119": 2.28, "Ir113–C120": 2.26}}, {"state": "saddle 1", "is": "a saddle", "energy_eV": 0.47, "lengths_Å": {"H109–C118": 2.31, "Ir113–O105": 2.71, "O105–H109": 0.97, "Ir113–O98": 4.31, "Ir113–C114": 2.17, "Ir113–C115": 2.41, "Ir113–C118": 2.92, "Ir113–C119": 3.05, "Ir113–C120": 2.6}, "angles_deg": {"O105–H109–C118": 125, "Ir113–C118–H109": 70, "H109–O105–Ir113": 101, "C114–Ir113–O105": 109, "C115–Ir113–O105": 91, "C118–Ir113–O105": 63, "C119–Ir113–O105": 61, "C120–Ir113–O105": 84}, "imaginary_wavenumber_per_cm": 62, "bonded_neighbours_Å": {"O98": "H102 0.97, Si74 1.63", "O105": "H109 0.97, Si81 1.63", "H109": "O105 0.97", "Ir113": "C133 2.06, C132 2.07, C136 2.10, C137 2.14, C114 2.17, C115 2.41", "C114": "H121 1.08, C120 1.44, C115 1.44, Ir113 2.17", "C115": "C118 1.41, C114 1.44, C116 1.50, Ir113 2.41", "C118": "H127 1.08, C119 1.41, C115 1.41", "C119": "H128 1.08, C120 1.41, C118 1.41", "C120": "H129 1.08, C119 1.41, C114 1.44"}, "bader_charges_e": {"O98": -1.47, "O105": -1.47, "H109": 0.63, "Ir113": 0.59, "C114": -0.15, "C115": -0.09, "C118": -0.09, "C119": -0.1, "C120": -0.12}, "gap_eV": {"r²SCAN+rVV10": 3.02, "HSE06-D3(BJ)": 3.81}, "dipole_e_Å": 0.21}, {"state": "intermediate 1", "is": "a minimum", "energy_eV": 0.18, "lengths_Å": {"H109–C118": 1.98, "Ir113–O105": 2.22, "O105–H109": 0.99, "Ir113–O98": 4.42, "Ir113–C114": 2.19, "Ir113–C115": 2.68, "Ir113–C118": 3.42, "Ir113–C119": 3.55, "Ir113–C120": 2.91}}, {"state": "saddle 2", "is": "a saddle", "energy_eV": 0.42, "lengths_Å": {"H109–C118": 1.37, "Ir113–O105": 2.13, "O105–H109": 1.26, "Ir113–O98": 4.36, "Ir113–C114": 2.25, "Ir113–C115": 2.54, "Ir113–C118": 3.25, "Ir113–C119": 3.54, "Ir113–C120": 3.01}, "angles_deg": {"O105–H109–C118": 158, "Ir113–C118–H109": 51, "H109–O105–Ir113": 98, "C114–Ir113–O105": 95, "C115–Ir113–O105": 75, "C118–Ir113–O105": 52, "C119–Ir113–O105": 58, "C120–Ir113–O105": 78}, "imaginary_wavenumber_per_cm": 1068, "bonded_neighbours_Å": {"O98": "H102 0.97, Si74 1.63", "O105": "H109 1.26, Si81 1.62, Ir113 2.13", "H109": "O105 1.26, C118 1.37", "Ir113": "C132 2.09, C136 2.10, C133 2.10, C137 2.14, C114 2.25, O105 2.13", "C114": "H121 1.08, C115 1.42, C120 1.46, Ir113 2.25", "C115": "C114 1.42, C118 1.43, C116 1.50", "C118": "H127 1.08, H109 1.37, C115 1.43, C119 1.45", "C119": "H128 1.08, C120 1.37, C118 1.45", "C120": "H129 1.08, C119 1.37, C114 1.46"}, "bader_charges_e": {"O98": -1.48, "O105": -1.43, "H109": 0.45, "Ir113": 0.66, "C114": -0.14, "C115": -0.07, "C118": -0.18, "C119": -0.07, "C120": -0.09}, "gap_eV": {"r²SCAN+rVV10": 3.1, "HSE06-D3(BJ)": 3.97}, "dipole_e_Å": 0.39}, {"state": "the path's end", "is": "a minimum", "energy_eV": -0.07, "lengths_Å": {"H109–C118": 1.09, "Ir113–O105": 2.04, "O105–H109": 2.24, "Ir113–O98": 4.27, "Ir113–C114": 2.24, "Ir113–C115": 2.36, "Ir113–C118": 3.22, "Ir113–C119": 3.48, "Ir113–C120": 3.01}, "bonded_neighbours_Å": {"O98": "H102 0.97, Si74 1.63", "O105": "Si81 1.59, Ir113 2.04", "H109": "C118 1.09", "Ir113": "O105 2.04, C132 2.10, C136 2.12, C133 2.13, C137 2.16, C114 2.24, C115 2.36", "C114": "H121 1.08, C115 1.40, C120 1.47, Ir113 2.24", "C115": "C114 1.40, C116 1.50, C118 1.50, Ir113 2.36", "C118": "H109 1.09, H127 1.10, C119 1.49, C115 1.50", "C119": "H128 1.08, C120 1.35, C118 1.49", "C120": "H129 1.08, C119 1.35, C114 1.47"}, "bader_charges_e": {"O98": -1.47, "O105": -1.47, "H109": 0.09, "Ir113": 0.74, "C114": -0.11, "C115": -0.07, "C118": 0.04, "C119": -0.03, "C120": -0.07}, "gap_eV": {"r²SCAN+rVV10": 2.68, "HSE06-D3(BJ)": 3.62}, "dipole_e_Å": 0.69}, {"state": "the surface after the step", "is": "a minimum", "lengths_Å": {"Ir113–O105": 1.99, "Ir113–O98": 3.91}, "stiff_vibrations_per_cm": [3669], "bonded_neighbours_Å": {"O98": "H102 0.97, Si74 1.64", "O105": "Si81 1.60, Ir113 1.99", "Ir113": "O105 1.99, C136 2.05, C137 2.06, C132 2.09, C133 2.11"}, "bader_charges_e": {"O98": -1.46, "O105": -1.44, "Ir113": 0.66}, "gap_eV": {"r²SCAN+rVV10": 2.44, "HSE06-D3(BJ)": 3.58}, "band_edges_from_the_vacuum_eV": {"r²SCAN+rVV10": {"highest_filled": -5.22, "lowest_empty": -2.78}, "HSE06-D3(BJ)": {"highest_filled": -5.95, "lowest_empty": -2.37}}, "dipole_e_Å": 0.53}, {"state": "the leaving gas", "is": "a molecule of C₇H₁₀", "lengths_Å": {"H109–C118": 1.1}, "bonded_neighbours_Å": {"H109": "C118 1.10", "C114": "H121 1.08, C115 1.35, C120 1.46", "C115": "C114 1.35, C116 1.49, C118 1.50", "C118": "H127 1.10, H109 1.10, C119 1.50, C115 1.50", "C119": "H128 1.08, C120 1.35, C118 1.50", "C120": "H129 1.08, C119 1.35, C114 1.46"}, "bader_charges_e": {"H109": 0.02, "C114": -0.05, "C115": -0.04, "C118": 0.01, "C119": -0.05, "C120": -0.04}, "homo_lumo_gap_eV": {"r²SCAN+rVV10": 3.97, "HSE06-D3(BJ)": 4.78}}]}, "structures": {"about": "Positions in Å of the reacting groups and the atoms that hold them, with the vacuum along +z. The slab is periodic in its plane, so two bonded atoms may be printed a cell apart. The minima and saddles are r²SCAN+rVV10's.", "the path's start": "Si74 1.20 10.59 12.39; Si81 5.06 12.20 12.74; O98 1.29 11.16 13.91; H102 2.14 11.11 14.36; O105 4.81 11.41 14.14; H109 5.03 10.47 14.16; Ir113 3.73 15.06 17.14; C114 2.58 13.63 18.34; C115 3.94 13.14 18.31; C116 4.81 12.91 19.50; C117 6.29 13.10 19.23; C118 4.23 12.85 16.95; C119 3.07 13.11 16.15; C120 2.03 13.57 17.01; H121 2.05 13.92 19.23; H122 4.49 13.59 20.30; H123 4.63 11.90 19.88; H124 6.65 12.39 18.48; H125 6.88 12.94 20.14; H126 6.49 14.10 18.86; H127 5.17 12.49 16.55; H128 3.00 12.99 15.08; H129 1.02 13.81 16.72; C130 3.88 17.77 15.64; C131 2.72 17.89 16.64; C132 2.82 16.86 17.74; C133 4.02 16.63 18.51; C134 5.29 17.45 18.31; C135 6.25 16.77 17.33; C136 5.51 15.87 16.35; C137 4.39 16.33 15.56; H138 3.55 18.09 14.66; H139 4.70 18.44 15.92; H140 2.66 18.91 17.05; H141 1.78 17.72 16.10; H142 1.88 16.68 18.25; H143 3.87 16.28 19.52; H144 5.79 17.58 19.28; H145 5.03 18.46 17.98; H146 6.95 16.14 17.89; H147 6.87 17.51 16.80; H148 6.13 15.10 15.91; H149 4.26 15.85 14.59", "saddle 1": "Si74 1.23 10.62 12.36; Si81 5.07 12.21 12.77; O98 1.33 11.40 13.79; H102 2.03 11.19 14.42; O105 4.86 11.65 14.28; H109 4.82 10.71 14.47; Ir113 4.22 12.71 16.70; C114 3.27 11.17 17.90; C115 4.57 10.57 17.77; C116 5.65 10.53 18.81; C117 7.06 10.59 18.24; C118 4.55 9.80 16.58; C119 3.27 9.90 15.99; C120 2.48 10.77 16.77; H121 2.87 11.57 18.82; H122 5.50 11.35 19.52; H123 5.54 9.60 19.40; H124 7.26 9.75 17.58; H125 7.81 10.58 19.03; H126 7.19 11.51 17.66; H127 5.37 9.22 16.20; H128 2.97 9.39 15.08; H129 1.44 11.00 16.62; C130 4.01 15.71 15.99; C131 2.90 15.41 17.00; C132 3.16 14.13 17.75; C133 4.40 13.83 18.41; C134 5.58 14.79 18.43; C135 6.54 14.54 17.26; C136 5.84 13.89 16.08; C137 4.65 14.42 15.49; H138 3.60 16.27 15.15; H139 4.77 16.36 16.45; H140 2.75 16.24 17.70; H141 1.95 15.31 16.46; H142 2.26 13.70 18.19; H143 4.33 13.20 19.30; H144 6.12 14.68 19.38; H145 5.21 15.82 18.42; H146 7.33 13.87 17.58; H147 7.04 15.47 16.96; H148 6.50 13.32 15.43; H149 4.49 14.24 14.43", "saddle 2": "Si74 1.27 10.60 12.33; Si81 5.09 12.25 12.89; O98 1.34 11.40 13.75; H102 1.99 11.12 14.42; O105 4.93 11.89 14.46; H109 4.85 10.77 15.03; Ir113 4.55 13.12 16.15; C114 3.68 11.47 17.41; C115 4.89 10.79 17.11; C116 6.19 10.84 17.84; C117 7.42 10.92 16.93; C118 4.62 9.88 16.04; C119 3.18 9.87 15.84; C120 2.63 10.86 16.62; H121 3.49 11.95 18.36; H122 6.19 11.69 18.54; H123 6.26 9.94 18.46; H124 7.47 10.06 16.25; H125 8.34 10.93 17.52; H126 7.38 11.82 16.32; H127 5.25 9.04 15.80; H128 2.67 9.23 15.13; H129 1.58 11.14 16.66; C130 4.16 16.15 15.74; C131 3.11 15.70 16.76; C132 3.49 14.40 17.42; C133 4.77 14.14 17.98; C134 5.90 15.16 18.02; C135 6.82 15.00 16.81; C136 6.09 14.45 15.61; C137 4.86 14.96 15.10; H138 3.68 16.75 14.96; H139 4.90 16.81 16.22; H140 2.93 16.48 17.51; H141 2.17 15.54 16.23; H142 2.65 13.87 17.86; H143 4.81 13.42 18.80; H144 6.47 15.03 18.94; H145 5.48 16.17 18.07; H146 7.63 14.31 17.05; H147 7.31 15.95 16.56; H148 6.74 13.92 14.91; H149 4.66 14.82 14.04", "the path's end": "Si74 1.30 10.60 12.35; Si81 5.08 12.28 12.91; O98 1.43 11.35 13.80; H102 2.22 11.15 14.32; O105 4.84 11.89 14.43; H109 5.45 9.87 15.19; Ir113 4.60 12.92 16.18; C114 3.78 11.28 17.46; C115 5.06 10.81 17.12; C116 6.33 10.88 17.92; C117 7.58 10.90 17.05; C118 4.88 9.72 16.11; C119 3.42 9.67 15.86; C120 2.79 10.56 16.65; H121 3.53 11.74 18.41; H122 6.32 11.75 18.58; H123 6.36 10.00 18.57; H124 7.66 9.99 16.44; H125 8.48 10.97 17.66; H126 7.57 11.74 16.36; H127 5.24 8.77 16.55; H128 2.96 9.01 15.13; H129 1.73 10.75 16.69; C130 4.20 15.96 15.81; C131 3.15 15.48 16.82; C132 3.54 14.18 17.48; C133 4.82 13.92 18.05; C134 5.93 14.96 18.10; C135 6.86 14.82 16.89; C136 6.15 14.28 15.68; C137 4.93 14.80 15.16; H138 3.71 16.56 15.04; H139 4.92 16.62 16.31; H140 2.95 16.24 17.58; H141 2.21 15.31 16.28; H142 2.69 13.64 17.91; H143 4.85 13.21 18.87; H144 6.50 14.82 19.02; H145 5.50 15.96 18.16; H146 7.67 14.12 17.13; H147 7.35 15.78 16.65; H148 6.78 13.75 14.98; H149 4.74 14.68 14.10"}, "notes_on_the_results": {"doubts": ["At saddle 1 none of the step's own bonds is clearly forming or breaking: each is either well beyond a bond's length or little changed by the unstable mode, in which H109 moves most. So it's either a very loose saddle or that of another motion on the way, such as a group's turning. Values that rest on it are this path's, and a better path may lie lower.", "This path's product lies 0.8 eV above the lowest that was found in r²SCAN+rVV10, so the rise to it is this path's alone, and the step's may be far lower."]}, "run_times": ["search for the step's paths with the learned potential PET-MAD and D3(BJ) (149 atoms): 8,882 s on 16 vCPUs (AMD EPYC).", "first guesses at the step's saddles with the learned potential PET-MAD and D3(BJ), 2 runs (149 atoms): 565 to 742 s each on 16 vCPUs (AMD EPYC, Intel Xeon).", "searches for saddles and their ends with a learned potential, and not DFT, 3 runs (149 atoms): 44 to 203 s each on one shared H100.", "turning groups about their bonds, with no energies: 3 s on 4 vCPUs (Intel Xeon).", "relaxations with a learned potential, and not DFT, 2 runs (132 to 149 atoms): 41 to 55 s each on one shared H100.", "checks of the proposed structures with the learned potential PET-MAD and D3(BJ), 2 runs (149 atoms): 136 to 2,308 s each on 8 vCPUs (AMD EPYC).", "r²SCAN+rVV10 relaxation in our DFT code, with the learned potential PET-MAD choosing the steps, 12 runs (112 to 149 atoms): 35 to 260 s each on 16 vCPUs (AMD EPYC, AMD EPYC 9755, Intel Xeon).", "r²SCAN+rVV10 single point in our DFT code, with a search for lower electronic states, 17 runs (112 to 149 atoms): 54 to 291 s each on 16 vCPUs (AMD EPYC, AMD EPYC 9755, Intel Xeon).", "r²SCAN+rVV10 relaxation of a molecule in our DFT code, with the learned potential PET-MAD choosing the steps (37 atoms): 73 s on 16 vCPUs (AMD EPYC).", "r²SCAN+rVV10 single point of a molecule in our DFT code, with a search for lower electronic states (37 atoms): 139 s on 16 vCPUs (Intel Xeon).", "r²SCAN+rVV10 search for saddles and their ends in our DFT code, with the learned potential PET-MAD choosing the steps, 3 runs (149 atoms): 1,659 to 1,859 s each on 16 vCPUs (AMD EPYC, Intel Xeon).", "search for the lowest product with the learned potential PET-MAD and D3(BJ) (149 atoms): 787 s on 16 vCPUs (AMD EPYC).", "r²SCAN+rVV10 relaxation of a molecule in our DFT code, with the learned potential PET-MAD choosing the steps, 2 runs (17 atoms): 25 to 26 s each on 8 vCPUs (AMD EPYC).", "r²SCAN+rVV10 single point of a molecule in our DFT code, with a search for lower electronic states, 2 runs (17 atoms): 47 to 69 s each on 8 vCPUs (AMD EPYC).", "rev-vdW-DF2 single point in our DFT code, with a search for lower electronic states, 2 runs (112 to 132 atoms): 55 to 161 s each on 16 vCPUs (Intel Xeon).", "RPBE single point in our DFT code, with a search for lower electronic states, 2 runs (112 to 132 atoms): 28 to 33 s each on 16 vCPUs (AMD EPYC 9R45, Intel Xeon).", "HSE06-D3(BJ) single point in our DFT code, with a search for lower electronic states, 2 runs (112 to 132 atoms): 234 to 569 s each on 16 vCPUs (AMD EPYC, Intel Xeon).", "ωB97M-V single point in our DFT code, with a search for lower electronic states, 2 runs (112 to 132 atoms): 714 to 1,060 s each on 16 vCPUs (AMD EPYC, Intel Xeon).", "rev-vdW-DF2 single point of a molecule in our DFT code, with a search for lower electronic states (37 atoms): 29 s on 16 vCPUs (AMD EPYC).", "RPBE single point of a molecule in our DFT code, with a search for lower electronic states (37 atoms): 25 s on 16 vCPUs (AMD EPYC 9755).", "HSE06-D3(BJ) single point of a molecule in our DFT code, with a search for lower electronic states (37 atoms): 63 s on 16 vCPUs (AMD EPYC).", "ωB97M-V single point of a molecule in our DFT code, with a search for lower electronic states (37 atoms): 22 s on one H100.", "rev-vdW-DF2 single point of a molecule in our DFT code, with a search for lower electronic states (17 atoms): 47 s on 8 vCPUs (AMD EPYC).", "RPBE single point of a molecule in our DFT code, with a search for lower electronic states (17 atoms): 24 s on 8 vCPUs (AMD EPYC).", "HSE06-D3(BJ) single point of a molecule in our DFT code, with a search for lower electronic states (17 atoms): 54 s on 8 vCPUs (AMD EPYC).", "ωB97M-V single point of a molecule in our DFT code, with a search for lower electronic states (17 atoms): 100 s on 8 vCPUs (AMD EPYC).", "rev-vdW-DF2 single points on 5 structures in our DFT code, with a search for lower electronic states (149 atoms): 308 s on 16 vCPUs (AMD EPYC).", "RPBE single points on 5 structures in our DFT code, with a search for lower electronic states (149 atoms): 298 s on 16 vCPUs (Intel Xeon).", "HSE06-D3(BJ) single points on 5 structures in our DFT code, with a search for lower electronic states (149 atoms): 933 s on 16 vCPUs (AMD EPYC 9R45).", "ωB97M-V single points on 5 structures in our DFT code, with a search for lower electronic states (149 atoms): 214 s on one H100.", "r²SCAN+rVV10 force constants by finite differences in our DFT code, 7 runs (37 to 149 atoms): 267 to 4,705 s each on 16 vCPUs (AMD EPYC, AMD EPYC 9R45, Intel Xeon).", "r²SCAN+rVV10 force constants by finite differences in our DFT code (17 atoms): 491 s on 8 vCPUs (AMD EPYC)."]}